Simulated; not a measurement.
{"formula": "K4IrO4", "space_group": "C2/m", "property": "relaxed structure and formation energy", "method": {"name": "r²SCAN", "program": "dft", "known_error": "On oxides and halides in our tests, it missed measured formation enthalpies by 0.07 eV per atom and volumes by 1% on average. Its competing phases and elements may have used one too. Put on one zero, their energies agreed within 0.13 meV per atom in nine of ten, but about one magnetic run in fifty ended in another state."}, "notes": ["A learned potential took the relaxation's first steps, and DFT finished it. No distortion of lower symmetry was looked for, except any that an order of spins or orbitals brings, so the crystal may be unstable against one.", "The values with spin–orbit coupling rest on a further run, with no atom moved and the spins started along c. All the others leave it out.", "The hull is built from a list of measured and predicted phases of these elements, in the same method. Most of those were relaxed by a learned potential and then loosely by DFT, which in a few left the potential's cell as it was.", "In our tests the cohesive energies of 22 transition metals missed by 0.4 eV per atom on average, and a compound carries its elements' errors in proportion.", "A label such as K1 counts that element's sites, in the structure's order.", "The formation energy is relative to bcc K, fcc Ir and O₂ molecules.", "Its gap is called direct or indirect in the zone of the magnetic cell, which is twice as large as the crystal's primitive cell and folds its bands.", "With spin–orbit coupling a gap in r²SCAN is usually too narrow, so it needn't be nearer the real one than the gap without.", "The magnetic orders were compared without spin–orbit coupling, which is strong on Ir, and can change which is lowest.", "r²SCAN can choose the wrong magnetic order, or give one to a crystal that really has none."], "caution": "Some of these results are doubtful; see the notes after them.", "structure": {"cell": {"a": 9.13, "b": 6.313, "c": 6.134, "beta": 105.58}, "sites": [["K", "4i", 0.192, 0, 0.586], ["K", "4i", 0.3783, 0, 0.1382], ["Ir", "2a", 0, 0, 0], ["O", "8j", 0.1102, 0.2137, 0.1993]], "relaxed_in": "r²SCAN", "before_relaxation": {"source": "a calculated one from the Materials Project", "space_group": "C2/m", "cell": {"a": 9.113, "b": 6.325, "c": 6.152, "beta": 105.45}, "sites": [["K", "4i", 0.1924, 0, 0.5847], ["K", "4i", 0.3774, 0, 0.1361], ["Ir", "2a", 0, 0, 0], ["O", "8j", 0.1109, 0.2143, 0.1992]]}}, "values": {"formation_energy_eV_per_atom": -1.395, "energy_above_hull_meV_per_atom": 0, "cohesive_energy_eV_per_atom": 3.83, "band_gap_eV": 1.07, "gap_is_direct": false, "least_direct_gap_eV": 1.1, "density_g_per_cm3": 4.02, "volume_Å3_per_atom": 18.92, "magnetic_order": "antiferromagnetic", "kind_of_order_is_decided_in_this_method": true, "net_moment_μB_per_formula_unit": 0.0, "formation_energy_with_spin_orbit_eV_per_atom": -1.399, "band_gap_with_spin_orbit_eV": 0.95, "dimensions_of_bonding": 3, "is_polar": false, "nearest_neighbours_Å": {"Ir–O": 1.91, "K–O": 2.64}, "neighbours": {"K1": "4 O (2 at 2.64 and 2 at 2.66 Å) [KO₄, all to one side, with angles of 61, 86, 95 and 142°]", "K2": "6 O (2 at 2.73, 2 at 2.77 and 2 at 2.91 Å)", "Ir": "4 O at 1.91 Å [IrO₄ square]", "O": "1 Ir at 1.91 Å and 5 K at 2.64 to 2.91 Å"}, "shortest_distances_of_other_pairs_Å": {"K–K": 3.14, "K–Ir": 3.33}, "lowest_mixture_of_other_formulas": [{"formula": "K3IrO4", "space_group": "I4/mmm", "share_of_atoms": 0.667, "formation_energy_eV_per_atom": -1.39, "structure_is_from": "Alexandria"}, {"formula": "K2O", "space_group": "Fm-3m", "share_of_atoms": 0.167, "formation_energy_eV_per_atom": -1.167, "structure_is_from": "the Materials Project"}, {"formula": "K3IrO2", "space_group": "Pnma", "share_of_atoms": 0.167, "formation_energy_eV_per_atom": -1.084, "structure_is_by_analogy": true}], "energy_above_that_mixture_meV_per_atom": -93}, "notes_on_the_results": {"notes": ["Another structure of this formula, one built by analogy with a form of Na₄IrO₄, in space group I4/m, lies 1 meV per atom above the crystal, which counts as a tie, and its volume is about 4% smaller.", "The relaxed crystal is itself among the listed phases, one from the Materials Project, and the Materials Project or the COD lists a sample in its space group.", "Without a U, the gap in r²SCAN of a compound with moments on an open d shell can be several times too narrow."]}, "run_times": {"relaxation_and_ground_state": ["r²SCAN single point, 8 runs: from 7 s (9 atoms, 72 k-points, light settings) to 14 s (18 atoms, 36 k-points, spin-polarised, light settings) on 4 vCPUs (AMD EPYC), summing to 88 s.", "r²SCAN single point, 8 runs (spin-polarised): from 5 s (18 atoms, 45 k-points, light settings) to 15 s (18 atoms, 120 k-points) on 16 vCPUs (AMD EPYC), summing to 69 s.", "r²SCAN relaxation (9 atoms, 135 k-points, spin-polarised, 6 steps): 11 s on 16 vCPUs (Intel Xeon).", "r²SCAN single point with band energies, 2 runs (18 atoms, 120 k-points, spin-polarised): 22 s (bands at 59 k-points) and 26 s (bands at 132 k-points) on 16 vCPUs (AMD EPYC).", "r²SCAN+SOC single point with band energies, 2 runs (18 atoms, 24 k-points): 47 s (bands at 12 k-points) and 11 min (with a search for the band edges over many further k-points) on 16 vCPUs (AMD EPYC).", "Together these used 3.8 vCPU-hours."]}}